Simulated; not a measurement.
{"formula": "K3O(NO2)", "space_group": "I4cm", "property": "band gap", "method": {"name": "HSE06, without phonons or spin–orbit coupling, but for the values that name the coupling", "program": "dft", "known_error": "In our tests on 150 semiconductors to which it gave 1 to 4 eV, HSE06 missed the measured gap by 0.3 eV on average, and was up to about 1 eV too narrow in ionic ones."}, "notes": ["Coordinates of k are in the reciprocal axes of the conventional cell."], "values": {"band_gap_eV": 1.31, "gap_type": "indirect", "valence_top_at": "Γ", "conduction_bottom_at": "zone-boundary point k = (0.5, 0.5, 0)", "least_direct_gap_eV": 1.39, "least_direct_gap_at": "Γ", "band_gap_with_spin_orbit_eV": 1.31}, "structure": {"cell": {"a": 7.157, "c": 10.37}, "sites": [["K", "4a", 0, 0, 0], ["K", "8c", 0.1868, 0.6868, 0.2603], ["N", "4b", 0.5, 0, 0.0314], ["O", "4a", 0, 0, 0.2462], ["O", "8c", 0.1054, 0.6054, 0.9657]], "relaxed_in": "r²SCAN", "starting_structure": "a measured one from the Crystallography Open Database"}, "ground_state": {"method": "r²SCAN", "program": "dft", "energy_above_hull_meV_per_atom": 22, "band_gap_eV": 0.32, "magnetic_order": "none"}, "notes_on_the_results": {"notes": ["Spin–orbit coupling doesn't change the gap in r²SCAN on this structure, and so is taken not to change HSE06's."]}, "run_times": {"this_property": ["HSE06 single point with band energies (14 atoms, 75 k-points, bands at 4 k-points): 30 s on 16 vCPUs (AMD EPYC 9R45).", "r²SCAN+SOC single point with band energies (14 atoms, 75 k-points, with a search for the band edges over many further k-points): 32 s on 16 vCPUs (AMD EPYC).", "Together these used 17 vCPU-minutes.", "Of these, the runs added for a study of the band edges with spin–orbit coupling (methods run: r²SCAN+SOC) used 8.5 vCPU-minutes.", "A calculation may also rest on runs that weren't added for it."]}}